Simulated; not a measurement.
{"material": "P6/mmm AlB₂(10-11) on P-3m1 Sb₂Te(0001)", "family": "joints between two conductors", "design": {"substrate": "Sb2Te", "film": "AlB2", "fit": 1}, "method": "One abrupt interface between two stoichiometric slabs in vacuum, at 0 K, with the film strained to the substrate. Indices are on the axes of each space group's standard setting. Each crystal was relaxed beforehand in r²SCAN+rVV10 in VASP. The learned potential PET-MAD ranked its faces and endings, and with D3 chose the arrangement, and but for magnetic metals and some other magnets set the film's thinning and inner displacements and each slab's far face, which DFT holds as they are. r²SCAN+rVV10 in our DFT code (PAW, 480 eV, dipole correction) relaxed up to 6 Å on each side of the interface, and the same atoms of each slab alone, for up to three pairs of endings. The values are those of the pair with the highest work of separation less the cost of its two cuts, which is the potential's less what the bare slabs gain in DFT.", "check_against_measurements": {"summary": "The works were compared with published values for 30 pairs. The 6 pairs of solid elements, whose values rest on estimated surface energies, were 0.27 J/m² off (root mean square), but the 24 of a metal on a carbide, nitride or boride, mostly measured as liquid drops and then raised by 28% (the median by which the solid metals' calculated surface energies exceed their liquids' measured surface tensions), were 1.3 J/m² too high on average, and their differences hardly beat predicting none (1.15 against 1.26 J/m²). The work functions of 41 faces, nearly all of elements, were 0.31 eV off, and 0.11 eV too low on average. Works between other compounds, and the distance, are unchecked. About a fifth of the library was added after this comparison: most of its magnets, ordered alloys and semimetals, every crystal of over 24 atoms, and those with Pr, Nd or a noble gas.", "properties": {"work of separation": {"bar": "missed, with an error in a change of 1.18 J/m², against a bar of 0.45 and 1.44 for predicting no change", "least_change_taken_as_resolved": "1.45 J/m²"}, "contact potential": {"bar": "missed, with an error in a change of 0.41 eV, against a bar of 0.30 and 0.82 for predicting no change", "least_change_taken_as_resolved": "0.45 eV"}}}, "warnings": ["Nothing tests how far the two crystals would react in time, or whether this interface could be grown. Other faces, endings or oxygen contents can give very different values."], "caution": "Some of these results are doubtful; see the notes after them.", "substrate": {"formula": "Sb2Te", "space_group": "P-3m1", "lattice_lengths_A": [4.316, 4.316, 17.768], "face": "(0001)", "cells_in_the_ending": 1, "outer_planes_before_relaxing": "Sb, Sb at 1.5 Å", "on_the_relaxed_bare_face": "each element's outermost atom lies at a depth of 0.0 Å for Sb and 7.9 Å for Te", "bare_work_function_eV": 4.34}, "film": {"formula": "AlB2", "space_group": "P6/mmm", "lattice_lengths_A": [2.988, 2.988, 3.265], "face": "(10-11)", "cells_in_the_ending": 1, "outer_planes_before_relaxing": "B, Al at 0.3 Å, B at 0.7 Å, B at 2.0 Å", "on_the_relaxed_bare_face": "each element's outermost atom lies at a depth of 0.0 Å for B and 0.1 Å for Al", "note": "The lattice lengths are the unstrained crystal's, and the bare levels the strained film's.", "bare_work_function_eV": 4.48}, "fit": "5 cells of AlB₂(10-11) on 4 of Sb₂Te(0001), with [4-51-3] along [11-20], in 64.5 Å² and 126 atoms; the film is strained by +3.6% and +0.1% in the plane and −1.9% along its normal", "values": {"work_of_separation_J_per_m2": 0.56, "shortest_distance_across_A": 2.39, "contact_potential_eV": 0.14}, "standard_errors": {"contact_potential_eV": 0.07, "shortest_distance_across_A": 0.05}, "definitions": {"work_of_separation_J_per_m2": "The energy to part the interface into two relaxed slabs, with the film still strained.", "shortest_distance_across_A": "The shortest distance between an atom of the substrate and one of the film.", "contact_potential_eV": "The film's work function less the substrate's, on the bare faces that join.", "standard_errors": "Rough allowances for tied endings, a field in a slab, charge in r²SCAN's bands or a semimetal's gap on the k-mesh. They aren't statistical, and leave out the method's own error."}, "search": ["the learned potential PET-MAD, with D3's dispersion, relaxed 32 placings of 2 pairs of endings, and has a work of separation of 0.91 J/m² for this one", "Sb₂Te ends, before relaxing and in one cell of its face, in Sb, Sb at 1.5 Å", "AlB₂ ends, before relaxing and in one cell of its face, in B, Al at 0.3 Å, B at 0.7 Å, B at 2.0 Å"], "other_endings": ["in the same DFT with Sb₂Te ending in Te, Sb at 1.7 Å, which ranks 0.00 J/m² behind: contact potential +0.07 eV and work of separation 0.56 J/m², with a bare work function of 4.41 eV for Sb₂Te and B–Te nearest across (its joined cell's furthest atom, of Te, moved 1.28 Å; less sure, for a rearranged joined cell)", "another pair of endings ties with the first, in this ranking or in the potential's alone, so its values could have come first"], "bonding": "shortest distance across 2.39 Å (B–Sb, the film's atom first); contacts within 1.17 times their covalent radii and 0.7 Å of both atoms' shortest: B–Sb 4.6 per nm² at 2.39–2.57 Å, Al–Sb 4.6 per nm² at 2.68–2.76 Å", "structure": {"cell_A": [[8.631, 0.0, 0.0], [-4.316, 7.475, 0.0], [0.0, 0.0, 40.96]], "symbols": "Te Sb Te Sb Te Sb Sb Sb Sb Te Sb Te Sb Te Sb Sb Sb Sb Te Sb Te Sb Te Sb Sb Sb Sb Te Sb Te Sb Te Sb Sb Sb Sb B Al B B Al B B Al B B Al B B Al B B Al B B Al B B Al B B Al B B Al B B Al B B Al B B Al B B Al B B Al B B Al B B Al B B Al B B Al B B Al B B Al B B Al B B Al B B Al B B Al B B Al B B Al B B Al B B Al B B Al B", "substrate_atoms": 36, "positions_from_the_learned_potential_A": [[0.0, 2.49, 6.64], [2.16, 1.25, 8.32], [0.0, 0.0, 10.28], [0.0, 2.49, 12.2], [2.16, 1.25, 13.89], [0.0, 0.0, 16.44], [0.03, 2.57, 18.08], [2.23, 1.23, 20.14], [8.52, 0.02, 21.69], [-2.16, 6.23, 6.64], [0.0, 4.99, 8.32], [-2.16, 3.74, 10.28], [-2.16, 6.23, 12.2], [0.0, 4.98, 13.89], [-2.16, 3.74, 16.44], [-2.16, 6.19, 17.95], [0.0, 5.03, 20.14], [-2.14, 3.77, 21.49], [4.32, 2.49, 6.64], [6.48, 1.25, 8.32], [4.32, 0.0, 10.28], [4.32, 2.49, 12.2], [6.47, 1.25, 13.89], [4.32, 0.0, 16.44], [4.26, 2.49, 17.99], [6.5, 1.26, 20.07], [4.46, 0.37, 22.0], [2.16, 6.23, 6.64], [4.32, 4.99, 8.32], [2.16, 3.74, 10.28], [2.16, 6.23, 12.2], [4.32, 4.98, 13.89], [2.16, 3.74, 16.44], [2.17, 6.25, 17.93], [4.27, 4.98, 20.12], [2.13, 3.66, 21.63], [5.3, 2.05, 34.32], [4.84, 4.26, 34.16], [3.68, 2.23, 33.85], [3.12, 1.26, 32.48], [5.32, 2.09, 32.13], [4.99, 4.5, 31.84], [4.42, 3.51, 30.53], [3.2, 1.39, 30.19], [5.43, 2.27, 29.86], [4.87, 1.31, 28.53], [4.51, 3.67, 28.22], [3.3, 1.57, 27.89], [6.15, 3.52, 26.59], [4.95, 1.45, 26.19], [4.58, 3.8, 25.93], [4.04, 2.88, 24.53], [6.3, 3.8, 24.22], [5.09, 1.72, 23.92], [2.71, 3.54, 34.32], [2.25, 5.76, 34.16], [1.09, 3.73, 33.85], [0.53, 2.75, 32.48], [2.73, 3.59, 32.13], [2.4, 6.0, 31.84], [1.83, 5.0, 30.53], [0.61, 2.89, 30.19], [2.84, 3.77, 29.86], [2.29, 2.81, 28.53], [1.93, 5.19, 28.23], [0.7, 3.06, 27.89], [3.6, 5.06, 26.59], [2.38, 2.97, 26.24], [2.03, 5.33, 25.96], [1.44, 4.36, 24.65], [3.77, 5.3, 24.26], [2.44, 3.17, 23.93], [0.12, 5.04, 34.32], [-0.34, 7.25, 34.16], [-1.5, 5.22, 33.85], [-2.06, 4.25, 32.48], [0.14, 5.08, 32.13], [4.13, 0.02, 31.84], [-0.76, 6.5, 30.53], [-1.98, 4.38, 30.19], [0.25, 5.26, 29.86], [-0.3, 4.3, 28.53], [-0.66, 6.69, 28.21], [-1.89, 4.54, 27.88], [1.01, 6.58, 26.57], [-0.21, 4.46, 26.3], [-0.56, 6.84, 25.88], [-1.16, 5.81, 24.57], [1.15, 6.61, 24.23], [-0.16, 4.53, 24.13], [7.89, 0.55, 34.32], [-1.2, 2.77, 34.16], [6.27, 0.74, 33.85], [1.39, 7.24, 32.48], [7.91, 0.6, 32.13], [-1.05, 3.01, 31.84], [7.01, 2.01, 30.53], [1.47, 7.37, 30.19], [8.02, 0.78, 29.86], [3.15, 7.29, 28.53], [7.09, 2.18, 28.22], [5.88, 0.08, 27.89], [0.12, 2.08, 26.58], [3.24, 7.46, 26.24], [7.17, 2.29, 25.92], [6.63, 1.35, 24.51], [0.24, 2.35, 24.25], [7.68, 0.09, 23.95], [-2.47, 6.53, 34.32], [1.39, 1.27, 34.16], [4.54, 6.72, 33.85], [3.98, 5.74, 32.48], [-2.45, 6.58, 32.13], [1.54, 1.51, 31.84], [0.96, 0.52, 30.53], [4.06, 5.88, 30.19], [-2.34, 6.76, 29.86], [-2.89, 5.8, 28.53], [1.07, 0.71, 28.22], [4.16, 6.05, 27.89], [2.74, 0.61, 26.56], [-2.8, 5.97, 26.29], [1.15, 0.86, 25.95], [-3.71, 7.34, 24.65], [2.72, 0.77, 24.23], [-2.77, 6.04, 24.1]], "relaxed_positions_A": [[0.0, 2.49, 6.64], [2.16, 1.25, 8.32], [0.0, 0.0, 10.28], [0.0, 2.49, 12.2], [2.16, 1.25, 13.89], [0.0, 0.0, 16.44], [0.05, 2.6, 18.14], [2.11, 1.31, 20.08], [8.66, -0.04, 21.77], [-2.16, 6.23, 6.64], [0.0, 4.99, 8.32], [-2.16, 3.74, 10.28], [-2.16, 6.23, 12.2], [0.0, 4.98, 13.89], [-2.16, 3.74, 16.44], [-2.15, 6.19, 17.92], [-0.02, 5.11, 20.1], [-2.11, 3.78, 21.44], [4.32, 2.49, 6.64], [6.48, 1.25, 8.32], [4.32, 0.0, 10.28], [4.32, 2.49, 12.2], [6.47, 1.25, 13.89], [4.32, 0.0, 16.44], [4.33, 2.5, 17.97], [6.49, 1.18, 20.23], [4.43, 0.43, 22.21], [2.16, 6.23, 6.64], [4.32, 4.99, 8.32], [2.16, 3.74, 10.28], [2.16, 6.23, 12.2], [4.32, 4.98, 13.89], [2.16, 3.74, 16.44], [2.18, 6.23, 17.9], [4.26, 4.97, 20.13], [2.1, 3.7, 21.64], [5.33, 2.1, 34.49], [4.87, 4.31, 34.33], [3.71, 2.28, 34.01], [3.14, 1.31, 32.65], [5.35, 2.14, 32.29], [5.02, 4.55, 32.0], [4.44, 3.56, 30.69], [3.22, 1.44, 30.36], [5.46, 2.32, 30.02], [4.9, 1.36, 28.7], [4.54, 3.71, 28.38], [3.33, 1.61, 28.04], [6.19, 3.59, 26.72], [4.97, 1.49, 26.29], [4.61, 3.87, 26.08], [4.05, 2.92, 24.7], [6.33, 3.84, 24.16], [5.12, 1.77, 24.06], [2.74, 3.59, 34.49], [2.28, 5.81, 34.33], [1.12, 3.78, 34.01], [0.56, 2.8, 32.65], [2.76, 3.64, 32.29], [2.43, 6.05, 32.0], [1.85, 5.05, 30.69], [0.63, 2.94, 30.36], [2.87, 3.82, 30.02], [2.31, 2.86, 28.7], [1.96, 5.24, 28.4], [0.73, 3.1, 28.06], [3.62, 5.11, 26.75], [2.43, 3.02, 26.4], [2.05, 5.37, 26.1], [1.45, 4.35, 24.81], [3.79, 5.29, 24.34], [2.45, 3.14, 24.11], [0.15, 5.09, 34.49], [-0.31, 7.3, 34.33], [-1.47, 5.27, 34.01], [-2.03, 4.3, 32.65], [0.17, 5.13, 32.29], [4.16, 0.07, 32.0], [-0.73, 6.55, 30.69], [-1.96, 4.43, 30.36], [0.28, 5.31, 30.02], [-0.28, 4.35, 28.7], [-0.62, 6.74, 28.37], [-1.86, 4.6, 28.05], [1.03, 6.62, 26.7], [-0.2, 4.5, 26.43], [-0.53, 6.89, 25.99], [-1.15, 5.81, 24.73], [1.23, 6.58, 24.25], [-0.14, 4.53, 24.25], [7.92, 0.6, 34.49], [-1.17, 2.82, 34.33], [6.3, 0.79, 34.01], [1.42, 7.29, 32.65], [7.94, 0.65, 32.29], [-1.02, 3.06, 32.0], [7.03, 2.06, 30.69], [1.5, 7.42, 30.36], [8.05, 0.83, 30.02], [3.18, 7.34, 28.7], [7.12, 2.23, 28.38], [5.9, 0.12, 28.05], [0.15, 2.12, 26.74], [3.24, 7.51, 26.4], [7.21, 2.36, 26.07], [6.65, 1.39, 24.69], [0.22, 2.35, 24.34], [7.67, 0.11, 24.13], [-2.44, 6.58, 34.49], [1.42, 1.32, 34.33], [4.57, 6.77, 34.01], [4.01, 5.79, 32.65], [-2.42, 6.63, 32.29], [1.57, 1.56, 32.0], [0.99, 0.57, 30.69], [4.09, 5.93, 30.36], [-2.31, 6.81, 30.02], [-2.87, 5.85, 28.7], [1.1, 0.76, 28.4], [4.18, 6.09, 28.07], [2.76, 0.64, 26.7], [-2.77, 5.98, 26.42], [1.16, 0.89, 26.1], [-3.73, 7.33, 24.84], [2.68, 0.83, 24.3], [-2.76, 6.06, 24.22]], "largest_force_eV_per_A": 0.03}, "notes_on_the_results": {"warnings": ["Sb₂Te has few states at its Fermi level, which its faces, strain or doping can therefore move, and it's calculated without spin–orbit coupling. On this k-mesh its slab shows a gap of 0.13 eV, within which that level is unsure, and the standard errors allow half of it."]}, "run_times": ["structure search with the learned potential PET-MAD and D3 (126 atoms): 269 s on 16 vCPUs (AMD EPYC).", "r²SCAN+rVV10 relaxation of a slab in our DFT code, 5 runs (36 to 126 atoms): 16 to 387 s each on 16 vCPUs (AMD EPYC).", "r²SCAN+rVV10 single point of a slab in our DFT code, 5 runs (36 to 126 atoms): 62 to 427 s each on 16 vCPUs (AMD EPYC)."]}